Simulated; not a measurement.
{"series": "Guests as interstitials at the Σ3 (111)[1-10] symmetric tilt boundary of NiAl (CsCl type)", "what_changes": "the guest", "about": "These values are gathered from the members' own records, and the series may have further members that aren't given here. A pair of members is compared in the methods that have both. The methods disagree on it if two put it in opposite orders, each by more than any stated margin, and it's otherwise too close to tell if one is within that margin. Signs are counted likewise. A percentage is null where the mean size is within the margin. Agreement between methods doesn't show that they're right.", "quantities": [{"quantity": "segregation energy, in eV: the guest's lowest form at the boundary less its lowest in the bulk, so negative where it's bound", "methods_and_checks": ["r²SCAN relaxations, from a learned potential's search, with the other methods as single points on those structures, scaled to their own lattices. They're at 0 K, with one guest in a small periodic cell. A guest is kept to its named sort of site, in the bulk too, though it may prefer another. In our tests on 6 cases in conducting compounds, twice the area moved the lowest segregation energy by 0.03 eV on average (3% of the mean size, and at most 0.05 eV), and the change in the work of separation by 0.02 eV on average (2% of the mean size, and at most 0.03 eV). Harder searches on other potentials found a form over 0.05 eV lower, in the bulk or at the boundary, in 1 of 20 random cases, and on the faces in 1 of 20. The wider cells were of NiAl, RuAl and TiN, the searches were in those, ZrN and TaN, and neither had a silicide or an antisite. An added guest in a conducting compound has many forms. Too few measurements could be compared to pass or fail our segregation energies in conducting compounds. Against the only one, a loosely measured free energy in NiAl, r²SCAN bound the guest too strongly, by 438% of the measured size."], "members": [{"member": "H as an interstitial", "r²SCAN": -0.66, "PBEsol": -0.61, "RPBE": -0.6}, {"member": "B as an interstitial", "r²SCAN": -1.51, "PBEsol": -1.46, "RPBE": -1.24}, {"member": "C as an interstitial", "r²SCAN": -1.32, "PBEsol": -1.21, "RPBE": -1.14}, {"member": "N as an interstitial", "r²SCAN": -1.22, "PBEsol": -1.16, "RPBE": -1.08}, {"member": "O as an interstitial", "r²SCAN": -1.41, "PBEsol": -1.32, "RPBE": -1.21}, {"member": "F as an interstitial", "r²SCAN": -1.61, "PBEsol": -1.5, "RPBE": -1.5}], "agreement": {"margin": 0.05, "all methods": {"on_each_member's_sign": {"agree": 6, "disagree": 0}, "on_each_pair's_order": {"agree": 12, "disagree": 0, "too_close_to_tell": 3}}, "PBEsol against r²SCAN": {"on_each_member's_sign": {"agree": 6, "disagree": 0}, "on_each_pair's_order": {"agree": 13, "disagree": 0, "too_close_to_tell": 2}, "mean_difference": 0.0783, "mean_absolute_difference_as_percent_of_the_mean_size": 6.1, "mean_absolute_difference_in_changes_between_members_as_percent_of_their_mean_size": 8.9}, "RPBE against r²SCAN": {"on_each_member's_sign": {"agree": 6, "disagree": 0}, "on_each_pair's_order": {"agree": 14, "disagree": 0, "too_close_to_tell": 1}, "mean_difference": 0.16, "mean_absolute_difference_as_percent_of_the_mean_size": 12.4, "mean_absolute_difference_in_changes_between_members_as_percent_of_their_mean_size": 23.8}}}, {"quantity": "change in the ideal work of separation, in eV for each guest, when the boundary is parted into two free faces, with the guest in its lowest form on or just under either face", "methods_and_checks": ["r²SCAN relaxations, from a learned potential's search, with the other methods as single points on those structures, scaled to their own lattices. They're at 0 K, with one guest in a small periodic cell. A guest is kept to its named sort of site, in the bulk too, though it may prefer another. In our tests on 6 cases in conducting compounds, twice the area moved the lowest segregation energy by 0.03 eV on average (3% of the mean size, and at most 0.05 eV), and the change in the work of separation by 0.02 eV on average (2% of the mean size, and at most 0.03 eV). Harder searches on other potentials found a form over 0.05 eV lower, in the bulk or at the boundary, in 1 of 20 random cases, and on the faces in 1 of 20. The wider cells were of NiAl, RuAl and TiN, the searches were in those, ZrN and TaN, and neither had a silicide or an antisite. An added guest in a conducting compound has many forms. Too few measurements could be compared to pass or fail our changes to cohesion in conducting compounds. r²SCAN had the right sign for 0 of 2 guests that mechanical tests find to strengthen NiAl's boundaries, or for 2 of 2 with the guest left where the cut finds it. No other compound was checked."], "members": [{"member": "H as an interstitial", "note": "So its faces are metastable, and the value of a guest that disturbs them is unsure by up to about 0.7 eV.", "r²SCAN": -0.56, "PBEsol": -0.48, "RPBE": -0.53}, {"member": "B as an interstitial", "note": "So its faces are metastable, and the value of a guest that disturbs them is unsure by up to about 0.7 eV.", "r²SCAN": -1.16, "PBEsol": -1.17, "RPBE": -0.93}, {"member": "C as an interstitial", "note": "So its faces are metastable, and the value of a guest that disturbs them is unsure by up to about 0.7 eV.", "r²SCAN": -0.64, "PBEsol": -0.67, "RPBE": -0.41}, {"member": "N as an interstitial", "note": "So its faces are metastable, and the value of a guest that disturbs them is unsure by up to about 0.7 eV.", "r²SCAN": -0.63, "PBEsol": -0.57, "RPBE": -0.7}, {"member": "O as an interstitial", "note": "So its faces are metastable, and the value of a guest that disturbs them is unsure by up to about 0.7 eV.", "r²SCAN": -1.23, "PBEsol": -1.1, "RPBE": -1.53}, {"member": "F as an interstitial", "note": "Relaxed again without the guest, the host of the lowest form on the faces ends in another form, 0.67 eV below the clean parted cell in r²SCAN. The guest's energies there count from that host. If it takes that form only once the guest has gone, they're too high by as much. So its faces are metastable, and the value of a guest that disturbs them is unsure by up to about 0.7 eV.", "r²SCAN": -3.12, "PBEsol": -3.07, "RPBE": -3.11}], "agreement": {"margin": 0.05, "all methods": {"on_each_member's_sign": {"agree": 6, "disagree": 0}, "on_each_pair's_order": {"agree": 12, "disagree": 3}}, "PBEsol against r²SCAN": {"on_each_member's_sign": {"agree": 6, "disagree": 0}, "on_each_pair's_order": {"agree": 13, "disagree": 1, "too_close_to_tell": 1}, "mean_difference": 0.0467, "mean_absolute_difference_as_percent_of_the_mean_size": 4.9, "mean_absolute_difference_in_changes_between_members_as_percent_of_their_mean_size": 7.1}, "RPBE against r²SCAN": {"on_each_member's_sign": {"agree": 6, "disagree": 0}, "on_each_pair's_order": {"agree": 13, "disagree": 1, "too_close_to_tell": 1}, "mean_difference": 0.0217, "mean_absolute_difference_as_percent_of_the_mean_size": 11.9, "mean_absolute_difference_in_changes_between_members_as_percent_of_their_mean_size": 23.6}}}]}